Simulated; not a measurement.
{"formula": "K6FeCl8", "space_group": "Immm", "property": "refractive index and optical absorption", "method": {"name": "r²SCAN+U+rVV10 by independent particles, moved to HSE06's gap, without excitons, local fields, phonons or spin–orbit coupling", "program": "dft", "known_error": "We have no test on magnets, and in our tests on 54 other crystals with direct gaps over 1.2 eV, it missed the refractive index measured below the gap by 3% on average."}, "notes": ["In a magnet one shift for all transitions is crude, and those within an ion's own shell, which colour many such crystals, are missing.", "The onsets share the error of HSE06's gap. In our tests on 44 magnetic insulators of 3d metals, HSE06 missed the measured gap, mostly an edge of absorption, by 0.7 eV on average, and was usually too wide.", "Coordinates of k are in the reciprocal axes of the conventional cell.", "The remaining notes are on the crystal's structure and ground state.", "In our tests on five chlorides and bromides, the gap in r²SCAN with a U was up to 1.5 eV too narrow.", "r²SCAN+U+rVV10 can choose the wrong magnetic order, or give one to a crystal that really has none.", "With a U, an order of the d orbitals can distort a crystal far more than it really does."], "caution": "The crystal's structure or ground state is in some doubt; see the notes after the results.", "structure": {"cell": {"a": 8.656, "b": 8.694, "c": 12.279}, "sites": [["K", "2a", 0, 0, 0], ["K", "2c", 0.5, 0.5, 0], ["K", "8k", 0.25, 0.25, 0.25], ["Fe", "2b", 0, 0.5, 0.5], ["Cl", "4i", 0, 0, 0.25], ["Cl", "4j", 0.5, 0, 0.2093], ["Cl", "8n", 0.2942, 0.2068, 0]], "relaxed_in": "r²SCAN+U+rVV10 (U = 2.5 eV on Fe)", "starting_structure": "a calculated one, made by putting other elements into a structure from the Materials Project or the Crystallography Open Database and relaxing it with the learned potential PET-OMat"}, "values": {"refractive_index_at_long_wavelengths": 1.56, "electronic_permittivity": 2.44, "refractive_index_at_589_nm": 1.58, "abbe_number": 45, "onset_of_direct_absorption_at_1_per_μm_eV": 5.48, "onset_above_band_gap_eV": 1.56, "onset_of_direct_absorption_at_10_per_μm_eV": 5.8, "direct_absorption_at_589_nm_per_μm": 0, "efficiency_of_an_ideal_solar_cell_0.5_μm_thick_by_direct_absorption_percent": 0.0}, "ground_state": {"method": "r²SCAN+U+rVV10", "program": "dft", "energy_above_hull_meV_per_atom": 27, "magnetic_order": "ferromagnetic", "kind_of_order_is_decided_in_this_method": false}, "notes_on_the_results": {"notes": ["Every transition is moved up by 0.67 eV, which makes the least direct gap 3.92 eV, as in HSE06. That is also its band gap.", "The transition across r²SCAN+U+rVV10's least direct gap, at the zone-boundary point k = (0, 0, 1), is forbidden or nearly so: its Kane energy 2|p|²/m is under 0.01 eV. No transition at that point up to 3.0 eV higher has a mean Kane energy of 1 eV.", "Direct absorption that is under 1 per μm, but can still matter in a thick piece, begins at the least direct gap of 3.92 eV.", "Some polarisation reaches 1 per μm at 5.46 eV, and at 5.56 eV all of them do, a spread of 0.10 eV. By axis, it is first reached at 5.47 eV along a, 5.56 eV along b and 5.46 eV along c. In between, the strongest absorption falls back to 1.7 per μm, at 5.53 eV.", "Up to 11 eV, the mean ε₂, smoothed by 0.1 eV, has peaks of 0.58 at 6.2 eV, 1.2 at 7.4 eV and 3.5 at 9.8 eV.", "The remaining notes are on the crystal's structure and ground state.", "The crystal's structure is within 0.1 Å of space group Fm-3m.", "The crystal's relaxation began in space group Fm-3m with 15 atoms in the primitive cell, and didn't keep that symmetry.", "The magnetic order is undecided, since the lowest states are too close to rank with confidence. The spins lie 8.7 Å or more apart and hardly couple, so they would be paramagnetic at all but the lowest temperatures."]}, "run_times": {"this_property": ["HSE06 single point with band energies (15 atoms, 16 k-points, bands at 3 k-points, spin-polarised): 65 s on 16 vCPUs (Intel Xeon).", "r²SCAN+U+rVV10 single point with independent-particle optics (15 atoms, 108 k-points, 151 bands, k·p interpolation between the k-points, spin-polarised): 92 s on 16 vCPUs (Intel Xeon).", "r²SCAN+U+rVV10 single point with independent-particle optics (15 atoms, 108 k-points, 1 k-point for the optics, 39 empty bands, spin-polarised): 64 s on 16 vCPUs (Intel Xeon).", "Together these used 59 vCPU-minutes."]}}